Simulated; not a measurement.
{"series": "On ZnF₂(101), one Zn atom takes one hfac after another", "what_changes": "their number", "about": "These values are gathered from the members' own records, and the series may have further members that aren't given here. A pair of members is compared in the methods that have both. The methods disagree on it if two put it in opposite orders, each by more than any stated margin, and it's otherwise too close to tell if one is within that margin. Signs are counted likewise. A percentage is null where the mean size is within the margin. Agreement between methods doesn't show that they're right.", "quantities": [{"quantity": "the energy to take up the last ligand from its acid, in eV", "methods_and_checks": ["A model of a step in thermal atomic layer etching. Materials and reagents are varied systematically, so this pair needn't be a known or workable etch. Each value is the energy of its equation's right side less the left, so a large positive one is a very unfavourable step. What isn't in square brackets is a gas. Each gas is the one written molecule, though some would condense or form dimers, as those of Al and Ga do strongly. Plane-wave PAW DFT, with no zero-point terms. Learned potentials proposed the structures, r²SCAN+rVV10 converged them, and any other method is a single point on those. RPBE has no dispersion term, so can put a state that dispersion binds, as it does a large adsorbed molecule, far too high. This sort missed our check against the temperatures at which chlorosilanes and TiCl₄ begin to etch fluoride powders, which tests only an order. Over 17 cases, the energy of an atom's whole removal from one flat face in r²SCAN+rVV10 put 28 of 38 like pairs (74%) in the measured order, where the mark was 75% and chance gives 50%. Those cases rest on seven slabs, and no other ligand or sort of surface was tested. With two or more ligands on the atom, one search alone can miss a far lower form. "], "members": [{"member": "1", "note": "[surface] + Hhfac → [Zn with 1 hfac] + HF. hfac is hexafluoroacetylacetonate.", "r²SCAN+rVV10": -0.71, "HSE06-D3(BJ)": -0.51, "rev-vdW-DF2": -0.42, "RPBE": 0.48, "ωB97M-V": -0.64}, {"member": "2", "note": "[Zn with 1 hfac] + Hhfac → [Zn with 2 hfac] + HF. hfac is hexafluoroacetylacetonate. By a learned potential, the surface with 2 hfac on its Zn atom and 2 F fewer is metastable by about 0.4 eV. Its own record lists a doubt.", "r²SCAN+rVV10": -0.45, "HSE06-D3(BJ)": -0.09, "rev-vdW-DF2": -0.07, "RPBE": 1.36, "ωB97M-V": -0.44}], "agreement": {"margin": 0.03, "all methods but RPBE": {"on_each_member's_sign": {"agree": 2, "disagree": 0}, "on_each_pair's_order": {"agree": 1, "disagree": 0}}, "all methods": {"on_each_member's_sign": {"agree": 0, "disagree": 2}, "on_each_pair's_order": {"agree": 1, "disagree": 0}}, "HSE06-D3(BJ) against r²SCAN+rVV10": {"on_each_member's_sign": {"agree": 2, "disagree": 0}, "on_each_pair's_order": {"agree": 1, "disagree": 0}, "mean_difference": 0.28, "mean_absolute_difference_as_percent_of_the_mean_size": 48.3, "mean_absolute_difference_in_changes_between_members_as_percent_of_their_mean_size": 61.5}, "rev-vdW-DF2 against r²SCAN+rVV10": {"on_each_member's_sign": {"agree": 2, "disagree": 0}, "on_each_pair's_order": {"agree": 1, "disagree": 0}, "mean_difference": 0.335, "mean_absolute_difference_as_percent_of_the_mean_size": 57.8, "mean_absolute_difference_in_changes_between_members_as_percent_of_their_mean_size": 34.6}, "ωB97M-V against r²SCAN+rVV10": {"on_each_member's_sign": {"agree": 2, "disagree": 0}, "on_each_pair's_order": {"agree": 1, "disagree": 0}, "mean_difference": 0.04, "mean_absolute_difference_as_percent_of_the_mean_size": 6.9, "mean_absolute_difference_in_changes_between_members_as_percent_of_their_mean_size": 23.1}, "RPBE against r²SCAN+rVV10": {"on_each_member's_sign": {"agree": 0, "disagree": 2}, "on_each_pair's_order": {"agree": 1, "disagree": 0}, "mean_difference": 1.5, "mean_absolute_difference_as_percent_of_the_mean_size": 258.6, "mean_absolute_difference_in_changes_between_members_as_percent_of_their_mean_size": 238.5}}}, {"quantity": "the energy for the atom to leave with its ligands, in eV", "methods_and_checks": ["A model of a step in thermal atomic layer etching. Materials and reagents are varied systematically, so this pair needn't be a known or workable etch. Each value is the energy of its equation's right side less the left, so a large positive one is a very unfavourable step. What isn't in square brackets is a gas. Each gas is the one written molecule, though some would condense or form dimers, as those of Al and Ga do strongly. Plane-wave PAW DFT, with no zero-point terms. Learned potentials proposed the structures, r²SCAN+rVV10 converged them, and any other method is a single point on those. RPBE has no dispersion term, so can put a state that dispersion binds, as it does a large adsorbed molecule, far too high. This sort missed our check against the temperatures at which chlorosilanes and TiCl₄ begin to etch fluoride powders, which tests only an order. Over 17 cases, the energy of an atom's whole removal from one flat face in r²SCAN+rVV10 put 28 of 38 like pairs (74%) in the measured order, where the mark was 75% and chance gives 50%. Those cases rest on seven slabs, and no other ligand or sort of surface was tested. With two or more ligands on the atom, one search alone can miss a far lower form. "], "members": [{"member": "1", "note": "[Zn with 1 hfac] → [vacancy] + ZnF(hfac).", "r²SCAN+rVV10": 3.91, "HSE06-D3(BJ)": 3.47, "rev-vdW-DF2": 3.06, "RPBE": 1.34, "ωB97M-V": 3.71}, {"member": "2", "note": "[Zn with 2 hfac] → [vacancy] + Zn(hfac)₂. By a learned potential, the surface with 2 hfac on its Zn atom and 2 F fewer is metastable by about 0.4 eV. Its own record lists a doubt.", "r²SCAN+rVV10": 3.55, "HSE06-D3(BJ)": 2.77, "rev-vdW-DF2": 2.48, "RPBE": -0.5, "ωB97M-V": 3.36}], "agreement": {"margin": 0.03, "all methods but RPBE": {"on_each_member's_sign": {"agree": 2, "disagree": 0}, "on_each_pair's_order": {"agree": 1, "disagree": 0}}, "all methods": {"on_each_member's_sign": {"agree": 1, "disagree": 1}, "on_each_pair's_order": {"agree": 1, "disagree": 0}}, "HSE06-D3(BJ) against r²SCAN+rVV10": {"on_each_member's_sign": {"agree": 2, "disagree": 0}, "on_each_pair's_order": {"agree": 1, "disagree": 0}, "mean_difference": -0.61, "mean_absolute_difference_as_percent_of_the_mean_size": 16.4, "mean_absolute_difference_in_changes_between_members_as_percent_of_their_mean_size": 94.4}, "rev-vdW-DF2 against r²SCAN+rVV10": {"on_each_member's_sign": {"agree": 2, "disagree": 0}, "on_each_pair's_order": {"agree": 1, "disagree": 0}, "mean_difference": -0.96, "mean_absolute_difference_as_percent_of_the_mean_size": 25.7, "mean_absolute_difference_in_changes_between_members_as_percent_of_their_mean_size": 61.1}, "ωB97M-V against r²SCAN+rVV10": {"on_each_member's_sign": {"agree": 2, "disagree": 0}, "on_each_pair's_order": {"agree": 1, "disagree": 0}, "mean_difference": -0.195, "mean_absolute_difference_as_percent_of_the_mean_size": 5.2, "mean_absolute_difference_in_changes_between_members_as_percent_of_their_mean_size": 2.8}, "RPBE against r²SCAN+rVV10": {"on_each_member's_sign": {"agree": 1, "disagree": 1}, "on_each_pair's_order": {"agree": 1, "disagree": 0}, "mean_difference": -3.31, "mean_absolute_difference_as_percent_of_the_mean_size": 88.7, "mean_absolute_difference_in_changes_between_members_as_percent_of_their_mean_size": 411.1}}}, {"quantity": "the energy of the whole removal from this site, in eV", "methods_and_checks": ["A model of a step in thermal atomic layer etching. Materials and reagents are varied systematically, so this pair needn't be a known or workable etch. Each value is the energy of its equation's right side less the left, so a large positive one is a very unfavourable step. What isn't in square brackets is a gas. Each gas is the one written molecule, though some would condense or form dimers, as those of Al and Ga do strongly. Plane-wave PAW DFT, with no zero-point terms. Learned potentials proposed the structures, r²SCAN+rVV10 converged them, and any other method is a single point on those. RPBE has no dispersion term, so can put a state that dispersion binds, as it does a large adsorbed molecule, far too high. This sort missed our check against the temperatures at which chlorosilanes and TiCl₄ begin to etch fluoride powders, which tests only an order. Over 17 cases, the energy of an atom's whole removal from one flat face in r²SCAN+rVV10 put 28 of 38 like pairs (74%) in the measured order, where the mark was 75% and chance gives 50%. Those cases rest on seven slabs, and no other ligand or sort of surface was tested. With two or more ligands on the atom, one search alone can miss a far lower form. "], "members": [{"member": "1", "note": "[surface] + Hhfac → [vacancy] + ZnF(hfac) + HF.", "r²SCAN+rVV10": 3.2, "HSE06-D3(BJ)": 2.96, "rev-vdW-DF2": 2.64, "RPBE": 1.82, "ωB97M-V": 3.07}, {"member": "2", "note": "[surface] + 2 Hhfac → [vacancy] + Zn(hfac)₂ + 2 HF. Its own record lists a doubt.", "r²SCAN+rVV10": 2.39, "HSE06-D3(BJ)": 2.18, "rev-vdW-DF2": 1.99, "RPBE": 1.34, "ωB97M-V": 2.28}], "agreement": {"margin": 0.03, "all methods but RPBE": {"on_each_member's_sign": {"agree": 2, "disagree": 0}, "on_each_pair's_order": {"agree": 1, "disagree": 0}}, "all methods": {"on_each_member's_sign": {"agree": 2, "disagree": 0}, "on_each_pair's_order": {"agree": 1, "disagree": 0}}, "HSE06-D3(BJ) against r²SCAN+rVV10": {"on_each_member's_sign": {"agree": 2, "disagree": 0}, "on_each_pair's_order": {"agree": 1, "disagree": 0}, "mean_difference": -0.225, "mean_absolute_difference_as_percent_of_the_mean_size": 8.1, "mean_absolute_difference_in_changes_between_members_as_percent_of_their_mean_size": 3.7}, "rev-vdW-DF2 against r²SCAN+rVV10": {"on_each_member's_sign": {"agree": 2, "disagree": 0}, "on_each_pair's_order": {"agree": 1, "disagree": 0}, "mean_difference": -0.48, "mean_absolute_difference_as_percent_of_the_mean_size": 17.2, "mean_absolute_difference_in_changes_between_members_as_percent_of_their_mean_size": 19.8}, "ωB97M-V against r²SCAN+rVV10": {"on_each_member's_sign": {"agree": 2, "disagree": 0}, "on_each_pair's_order": {"agree": 1, "disagree": 0}, "mean_difference": -0.12, "mean_absolute_difference_as_percent_of_the_mean_size": 4.3, "mean_absolute_difference_in_changes_between_members_as_percent_of_their_mean_size": 2.5}, "RPBE against r²SCAN+rVV10": {"on_each_member's_sign": {"agree": 2, "disagree": 0}, "on_each_pair's_order": {"agree": 1, "disagree": 0}, "mean_difference": -1.22, "mean_absolute_difference_as_percent_of_the_mean_size": 43.5, "mean_absolute_difference_in_changes_between_members_as_percent_of_their_mean_size": 40.7}}}, {"quantity": "the energy of the whole removal from the bulk crystal, in eV", "methods_and_checks": ["A model of a step in thermal atomic layer etching. Materials and reagents are varied systematically, so this pair needn't be a known or workable etch. Each value is the energy of its equation's right side less the left, so a large positive one is a very unfavourable step. What isn't in square brackets is a gas. Each gas is the one written molecule, though some would condense or form dimers, as those of Al and Ga do strongly. Plane-wave PAW DFT, with no zero-point terms. Learned potentials proposed the structures, r²SCAN+rVV10 converged them, and any other method is a single point on those. RPBE has no dispersion term, so can put a state that dispersion binds, as it does a large adsorbed molecule, far too high. This sort missed our check against the temperatures at which chlorosilanes and TiCl₄ begin to etch fluoride powders, which tests only an order. Over 17 cases, the energy of an atom's whole removal from one flat face in r²SCAN+rVV10 put 28 of 38 like pairs (74%) in the measured order, where the mark was 75% and chance gives 50%. Those cases rest on seven slabs, and no other ligand or sort of surface was tested. With two or more ligands on the atom, one search alone can miss a far lower form. "], "members": [{"member": "1", "note": "[Zn's share of the crystal] + Hhfac → ZnF(hfac) + HF.", "r²SCAN+rVV10": 2.33, "HSE06-D3(BJ)": 2.05, "rev-vdW-DF2": 1.81, "RPBE": 1.03, "ωB97M-V": 2.19}, {"member": "2", "note": "[Zn's share of the crystal] + 2 Hhfac → Zn(hfac)₂ + 2 HF. Its own record lists a doubt.", "r²SCAN+rVV10": 1.52, "HSE06-D3(BJ)": 1.27, "rev-vdW-DF2": 1.16, "RPBE": 0.55, "ωB97M-V": 1.4}], "agreement": {"margin": 0.03, "all methods but RPBE": {"on_each_member's_sign": {"agree": 2, "disagree": 0}, "on_each_pair's_order": {"agree": 1, "disagree": 0}}, "all methods": {"on_each_member's_sign": {"agree": 2, "disagree": 0}, "on_each_pair's_order": {"agree": 1, "disagree": 0}}, "HSE06-D3(BJ) against r²SCAN+rVV10": {"on_each_member's_sign": {"agree": 2, "disagree": 0}, "on_each_pair's_order": {"agree": 1, "disagree": 0}, "mean_difference": -0.265, "mean_absolute_difference_as_percent_of_the_mean_size": 13.8, "mean_absolute_difference_in_changes_between_members_as_percent_of_their_mean_size": 3.7}, "rev-vdW-DF2 against r²SCAN+rVV10": {"on_each_member's_sign": {"agree": 2, "disagree": 0}, "on_each_pair's_order": {"agree": 1, "disagree": 0}, "mean_difference": -0.44, "mean_absolute_difference_as_percent_of_the_mean_size": 22.9, "mean_absolute_difference_in_changes_between_members_as_percent_of_their_mean_size": 19.8}, "ωB97M-V against r²SCAN+rVV10": {"on_each_member's_sign": {"agree": 2, "disagree": 0}, "on_each_pair's_order": {"agree": 1, "disagree": 0}, "mean_difference": -0.13, "mean_absolute_difference_as_percent_of_the_mean_size": 6.8, "mean_absolute_difference_in_changes_between_members_as_percent_of_their_mean_size": 2.5}, "RPBE against r²SCAN+rVV10": {"on_each_member's_sign": {"agree": 2, "disagree": 0}, "on_each_pair's_order": {"agree": 1, "disagree": 0}, "mean_difference": -1.14, "mean_absolute_difference_as_percent_of_the_mean_size": 59.0, "mean_absolute_difference_in_changes_between_members_as_percent_of_their_mean_size": 40.7}}}]}